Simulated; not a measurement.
{"formula": "CuZn2InSe4", "space_group": "I-42m", "property": "point defect", "of": {"defect": "In on Zn's site"}, "method": {"name": "HSE06 supercell at one k-point, with the atoms held where r²SCAN left them after a search in PBEsol, and corrected for its size", "program": "VASP 6.6.1, with our DFT code for the band gap and the permittivities, and pydefect 0.10.1 for the correction", "known_error": "This sort of defect wasn't checked systematically, but donors' levels deeper than 0.1 eV were 0.3 eV from measured ones on average, and anion vacancies' 0.5 eV."}, "notes": ["Charges from +1 to −3 were calculated, in a supercell of 48 atoms whose images lie 10.7 Å apart. There, at one mean-value k-point, away from Γ, VASP relaxed 18 defect structures with PBEsol, and then, with r²SCAN, the best at each charge that the defect held. A relaxation stops, often at its first step in the second functional, once it is predicted to gain under 4 meV more in the first or 8 meV in the second, and that gain is counted. One that runs out of steps may have up to 50 meV left. The size correction (after Kumagai and Oba) uses a static permittivity of 11.0 to 11.2 by axis.", "Only the nearest neighbours are listed, so longer bonds may be left out.", "A shallow level's depth isn't the hybrid's own, since the model takes its mass and permittivity from the study in r²SCAN.", "The remaining notes are on the crystal's structure and ground state.", "r²SCAN puts Cu's and Ag's filled d levels too high, so such a compound's gap is typically 0.6 to 1.1 eV too narrow, and can close."], "values": {"host_band_gap_eV": 1.43, "stable_charges": [1, 0], "transition_levels": [{"charges": "+1/0", "above_valence_band_eV": 1.42, "below_conduction_band_eV": 0.01, "kind": "shallow donor"}]}, "structure": {"cell": {"a": 5.735, "c": 11.497}, "sites": [["Cu", "2a", 0, 0, 0], ["Zn", "4d", 0, 0.5, 0.25], ["In", "2b", 0, 0, 0.5], ["Se", "8i", 0.2356, 0.2356, 0.1284]], "relaxed_in": "r²SCAN", "starting_structure": "a calculated one from the Materials Project"}, "ground_state": {"method": "r²SCAN", "program": "our DFT code", "energy_above_hull_meV_per_atom": 5, "magnetic_order": "none"}, "notes_on_the_results": {"notes": ["VASP then ran HSE06 on two of the defect's structures and on the perfect cell, with the atoms held. Those are the states that were stable in r²SCAN or might become so, and the hybrid hasn't tested any other charge. The valence-band top is the perfect cell's highest level, moved by r²SCAN's step from its k-point to the true top, and the gap of 1.4 eV is HSE06's by our DFT code.", "As the Fermi level rises through the gap, the defect's charge goes from +1 to 0. (+1/0) is shallow: no deeper state of its electron was found, and a hydrogen-like model with a calculated band mass of 0.11 free-electron masses binds it by roughly 0.012 eV. No negative state was found to be stable in the gap.", "Counting from the valence-band top, the study from r²SCAN's energies, in the same gap, has (+1/0) shallow, about 0.012 eV from the conduction-band bottom by a hydrogen-like model.", "At a charge of +1, it has 4 Se at 2.59 Å, where Zn had 4 Se at 2.47 Å."]}, "run_times": {"this_property": ["Our DFT code, r²SCAN single point (8 atoms, 75 k-points): 10 s on 4 vCPUs (AMD EPYC).", "Our DFT code, HSE06 single point (8 atoms, 75 k-points): 33 s on 16 vCPUs (AMD EPYC).", "Our DFT code, r²SCAN single point with band energies (8 atoms, 5×5×5 k-mesh, bands at 4 k-points): 12 s on 4 vCPUs (AMD EPYC).", "Our DFT code, r²SCAN DFPT Γ-point phonons, permittivity and Born charges with their ground state (8 atoms, 200 k-points, further k-points of its own for the field's response): 70 s on 16 vCPUs (AMD EPYC).", "pydefect, finite-size charge corrections, 25 runs: 2 to 3 s each on 4 vCPUs, summing to 54 s.", "Its runs, timed or not, include those on the perfect crystal, and the semilocal search for the defect's structures."]}}